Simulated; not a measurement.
{"formula": "Li4Nd3Ge4", "space_group": "Immm", "property": "plasma frequency and Fermi velocity", "method": {"name": "r²SCAN", "program": "Our DFT code and BoltzTraP2 26.3.1", "known_error": "In our tests on 28 metals, its plasma frequencies missed the measured ones by 13% in the median and were mostly too high, most of all in the magnets Fe and FeSn, at 1.7 and 2.6 times the measured."}, "notes": ["BoltzTraP2 interpolated the bands from 1173 irreducible k-points. The sums over the Fermi surface are at 300 K, without spin–orbit coupling. The plasma frequency is Drude's, unscreened. All electrons are taken to have one mean free path λ, which isn't calculated. Correlations that make electrons heavier are left out.", "The remaining notes are on the crystal's structure and ground state.", "Nd is calculated as trivalent, with its 4f electrons held in the core, so their moment and levels are left out. Its PAW file is pslibrary's, regenerated with an added f projector that was set by agreement with VASP."], "values": {"plasma_frequency_eV": 2.73, "rms_fermi_velocity_1e5_m_per_s": 5.06, "resistivity_times_mean_free_path_1e-16_ohm_m2": 35.1, "lowest_plasma_frequency_eV": 2.2, "highest_plasma_frequency_eV": 3.38, "resistivity_times_mean_free_path_along_best_axis_1e-16_ohm_m2": 23.0, "resistivity_times_mean_free_path_along_worst_axis_1e-16_ohm_m2": 55.7}, "structure": {"cell": {"a": 4.426, "b": 6.837, "c": 14.737}, "sites": [["Li", "8l", 0, 0.3097, 0.3285], ["Nd", "2a", 0, 0, 0], ["Nd", "4j", 0.5, 0, 0.3684], ["Ge", "4h", 0, 0.1839, 0.5], ["Ge", "4i", 0, 0, 0.2132]], "relaxed_in": "r²SCAN", "starting_structure": "a measured one from the Crystallography Open Database"}, "ground_state": {"method": "r²SCAN", "program": "our DFT code", "energy_above_hull_meV_per_atom": 0, "magnetic_order_without_4f_moments": "none"}, "notes_on_the_results": {"notes": ["The plasma frequency is 3.38 eV along a, 2.45 along c and 2.20 along b, with a root mean square of 2.73. On their own k-mesh, these sums have 0.22 states per eV and atom at the Fermi level.", "The resistivity times λ is 23.0 × 10⁻¹⁶ Ω m² along a, 41.5 along c and 55.7 along b, with a harmonic mean of 35.1."]}, "run_times": {"this_property": ["Our DFT code, r²SCAN single point with band energies, 7 runs (11 atoms, 192 k-points): from 9 s (bands at 77 k-points) to 22 s (bands at 1,173 k-points) on 16 vCPUs (AMD EPYC), summing to 99 s.", "BoltzTraP2, band interpolation and Boltzmann transport, 4 runs (11 atoms, 4 bands): from 4 s (77 irreducible k-points) to 10 s (1,173 irreducible k-points) on 4 vCPUs (AMD EPYC), summing to 24 s.", "Together these used 28 vCPU-minutes."]}}